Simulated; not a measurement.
{"what": "Modifying a surface, as before an etch: NH₂ replaced by Cl, on GaN(10-10), with one NH₂ on each top Ga and one H on each top N", "coverage": "4 exchanges in the cell, which is 4.1 per nm², or 2/3 for each (1×1) cell of the unreconstructed face", "series": "The coverage changes, through 1, 2, 4 and 6 in the cell.", "method": "Plane-wave PAW DFT in our DFT code, with a smooth cutoff centred on 570 eV, a Γ-centred 2×2 mesh, a dipole correction, and Gaussian smearing of 0.02 eV, extrapolated to zero. Slabs and gases were relaxed in r²SCAN+rVV10. RPBE, rev-vdW-DF2 and HSE06 are single points on the r²SCAN+rVV10 structures and lattice, and of those only rev-vdW-DF2 has dispersion. The cell keeps the untreated lattice, so a modified layer can be strained. Energies have no zero-point, thermal or spin–orbit terms, and none is a barrier. Each slab's energy had a search for lower electronic states, spin-polarised ones included (a lighter one in HSE06). Each gas is the lowest of a few shapes, in each functional's own lowest spin, which needn't be the measured ground state.", "starting_surface": "Ga₄₈H₃₆N₆₀, over 98.6 Å². The slab was cut from the bulk crystal, with 4 bilayers and the same ending on its back. That and the lowest 2 bilayers are held. The best arrangements from annealing with the learned potential PET-MAD-S were at most 0.01 eV lower in DFT.", "search": "Basin hopping with short anneals, on the learned potentials PET-MAD-XS and PET-MAD-S (1.6), which have no spin, tried 6,646 structures, with the added atoms on the surface, in its bonds and beneath it. The lowest structures on like materials and with other added elements were also tried here, first on a learned potential. The surface's own atoms could move, but none was added or lost beyond the exchange, which fixes only the net composition. A structure didn't count if a molecule had come off (but for a hydride that hydrogen bonds hold), if two like added atoms had bonded, if one lay among the held atoms, or if it stood over 6 Å above the starting top. DFT calculated 15 of them and relaxed 8, with PET-MAD-S choosing the optimiser's steps. The lowest in this cell needn't be the real surface's form, nor one that it can reach.", "known_errors": "This surface's values haven't been checked against measurements. On elemental metals, r²SCAN+rVV10 overbound 14 measured adatoms by a mean 12% of their bonds (0.41 eV), and RPBE erred by 5%. Against nine measured enthalpies of reactions among main-group gases, the bare electronic energies were off by a mean 2% (0.16 eV) in r²SCAN+rVV10, 8% in RPBE, 5% in rev-vdW-DF2 and 2% in HSE06. Against four of tungsten's fluorides, which also lack spin–orbit coupling, r²SCAN+rVV10 overbound by a mean 7% (0.9 eV). Removal energies haven't been checked against measurements, and aren't etch rates. They can jump by several eV between coverages, with how well the hole heals. Of about 1,600 whose remaining atoms another calculation also reached, a fifth were over 10% lower with the rest in its lowest known form. RPBE's removal energies can be far below the others'. In one test each on Si, TiN and HfO₂, relaxing the slabs in RPBE at its own volume raised them by 1, 5 and 19% (up to 0.65 eV), which closed under a fifth of that difference. A second search, twice as hard and from another seed, ended over 0.05 eV a cell above or below the first in 3 of 78 plain overlayers, and in 33 of 76 rebuilt layers. Those 33 differed by a median 3% of the mean reaction energy (0.04 eV), and four by over 10%. On the same structures and one k-point, VASP differed from our DFT code by a mean 0.7% in both 173 reaction energies (0.01 eV) and 100 removal energies (0.03 eV).", "lowest_structure_in_r²SCAN+rVV10": "The added atoms lie on the surface, and break none of its back bonds. Formed, and still on the surface: 2 NH₃ (2 bonded to an atom of the surface).", "reaction_energies_eV (negative is downhill)": [{"reaction": "NH₂(surface) + HCl(g) → Cl(surface) + NH₃(g)", "mean_from_the_starting_surface": {"r²SCAN+rVV10": -1.05, "RPBE": -1.0, "rev-vdW-DF2": -1.0, "HSE06": -1.04}, "methods_on_its_sign": "they agree", "mean_from_2_to_4_in_the_cell": {"r²SCAN+rVV10": -0.96, "RPBE": -0.91, "rev-vdW-DF2": -0.91, "HSE06": -0.93}}, {"reaction": "NH₂(surface) + 1/2 Cl₂(g) → Cl(surface) + 1/2 N₂(g) + H₂(g)", "mean_from_the_starting_surface": {"r²SCAN+rVV10": -1.02, "RPBE": -1.1, "rev-vdW-DF2": -1.02, "HSE06": -0.9}, "methods_on_its_sign": "they agree"}], "taking_off_an_atom": {"about": "The energy to take one atom of the surface into the gas, alone or with ligands from within 5 Å. PET-MAD-S ranked up to 12 unlike atoms that have enough within that reach, mostly with only their own and the nearest others, and DFT relaxed what the easiest of those left behind. That had no further search, so each value is an upper bound on its reaction's energy in this cell. A lone atom was taken from a modified site. Bonds and moves are net changes, since a like atom can drop into the hole. Only these products were tried.", "from_this_surface": [{"leaves_as": "GaCl₃(g)", "its_unpaired_electrons_in_r²SCAN+rVV10": 0, "energy_eV": {"r²SCAN+rVV10": 9.77, "RPBE": 7.08, "rev-vdW-DF2": 8.9, "HSE06": 8.88}, "methods_on_the_sign": "they agree", "bonds_cut": {"Ga–Cl": 3, "Ga–N": 4}, "its_ligands": "It had none of its 3 ligands, and took 3 from other atoms.", "atoms_tried": 1, "largest_move_of_the_rest_Å": 1.21}]}, "the_modified_layer": {"about": "All in r²SCAN+rVV10, as means over each group. For the surface's own atoms, two numbers are the values before and after the modification. Bonds are judged by distance. A back bond joins two of the starting surface's atoms, other than H and terminal groups, and counts as broken once it's 25% longer or another atom has gone into it. ICOHP (more negative for a stronger covalent bond, and not a bond energy) and the bond order ICOBI come from our DFT code's own, still provisional projection, and compare only between bonds of the same elements. Bader's charges are left out where their basins are in doubt. Löwdin's depend on the projection, and show only trends.", "added_atoms": [{"atoms": "4 Cl, bonded to 1 Ga", "height_over_those_Å": 2.14, "Bader_charge_e": -0.65, "Löwdin_charge_e": -0.31, "Cl–Ga": {"length_Å": 2.218, "ICOHP_eV": -6.26, "ICOBI": 0.77}}], "lowest_and_highest_added_atom_over_the_starting_top_Å": [-0.41, -0.41], "mean_distance_to_the_nearest_like_added_atom_Å": {"Cl": 3.32}, "the_surface's_atoms": [{"atoms": "4 Ga, bonded to 1 Cl of the added atoms", "rise_Å": -0.08, "Bader_charge_e": [1.69, 1.67], "change_of_Löwdin_charge_e": -0.07, "back_bonds_an_atom": {"before": 3.0, "kept": 3.0}, "kept_back_bonds": {"to": "N", "length_Å": [1.954, 1.927], "ICOHP_eV": [-5.46, -5.71], "ICOBI": [0.643, 0.676]}}], "broken_back_bonds_in_the_cell": 0}, "levels_eV": {"about": "The edges are the highest filled and lowest empty levels on the mesh, from the vacuum over the top face. The whole slab's are often states of its untreated back, so the upper half's take only levels with a third or more of their weight above about the starting slab's middle, and can jump by 1 eV or more as a level crosses that share. They are a thin slab's, which may be surface states, and aren't the bulk's ionisation energy or electron affinity.", "edges": {"r²SCAN+rVV10": {"before": {"whole_slab": [-5.07, -2.49], "upper_half": [-5.35, -2.49]}, "after": {"whole_slab": [-5.85, -3.28], "upper_half": [-6.06, -3.28]}}, "HSE06": {"before": {"whole_slab": [-5.7, -2.14], "upper_half": [-5.94, -2.14]}, "after": {"whole_slab": [-6.47, -2.93], "upper_half": [-6.64, -2.93]}}}, "rise_of_the_vacuum_level_over_the_held_atoms'_potential": {"r²SCAN+rVV10": 0.79, "RPBE": 0.75, "rev-vdW-DF2": 0.77, "HSE06": 0.78}}, "other_structures": {"others_that_r²SCAN+rVV10_relaxed_to_within_0.01_to_0.2_eV_a_cell": 3, "some_with_other_sites_or_bonds (which needn't be the next lowest)": [{"r²SCAN+rVV10_energy_above_this_one_eV_a_cell": 1.29, "added_atoms": "4 Cl bonded to 1 Ga. Broken bonds of the surface's own: 2. New ones: 2."}]}, "structure": {"about": "Relaxed in r²SCAN+rVV10, in Cartesian Å, and without its 96 deepest atoms.", "cell": [[10.845, 0.0, 0.0], [-4.937, 9.095, 0.0], [0.0, 0.0, 34.0]], "added": ["Cl -2.09 7.02 15.65", "Cl 0.38 2.47 15.65", "Cl 3.30 4.06 15.65", "Cl 0.83 8.61 15.65"], "others": ["H 5.34 5.05 15.81", "H 7.80 0.51 15.81", "H 9.28 1.31 15.81", "H 6.82 5.86 15.81", "N 8.63 0.74 15.27", "N 6.17 5.29 15.27", "H 4.17 8.95 14.99", "H 6.64 4.41 14.99", "H 4.34 1.98 14.44", "H -0.91 5.01 14.44", "H 1.88 6.53 14.44", "H 1.55 0.47 14.44", "N 7.29 3.22 13.55", "N 4.82 7.77 13.55", "Ga 0.50 9.09 13.51", "Ga 2.97 4.55 13.51", "Ga -2.32 7.57 13.51", "Ga 0.15 3.02 13.51", "Ga 5.71 6.12 13.51", "Ga 8.18 1.58 13.51", "N 1.71 0.18 13.47", "N 4.50 1.69 13.47", "N -0.76 4.72 13.47", "N 2.03 6.24 13.47", "Ga 3.17 7.60 12.64", "Ga 8.32 4.51 12.64", "Ga 5.85 9.06 12.64", "Ga 5.64 3.06 12.64", "N -0.61 7.78 12.64", "N 1.86 3.23 12.64", "N 7.45 6.25 12.63", "N 7.13 0.19 12.63", "N 9.92 1.71 12.63", "N 4.66 4.74 12.63", "Ga 0.31 6.08 12.60", "Ga 2.78 1.53 12.60"]}, "run_times": ["r²SCAN+rVV10 relaxation of the starting surface in our DFT code, with other functionals' single points (144 atoms): 1,325 s on 16 vCPUs (Intel Xeon).", "r²SCAN+rVV10 relaxations of a gas in our DFT code, with other functionals' single points, 6 runs (2 to 4 atoms): 29 to 291 s each on 8 vCPUs (AMD EPYC).", "r²SCAN+rVV10 relaxations with the treatment undone, in our DFT code (144 atoms): 695 s on 16 vCPUs (AMD EPYC).", "HSE06 single points in our DFT code, from r²SCAN+rVV10's states, 2 runs (136 to 144 atoms): 49 to 65 s each on one H100.", "basin hopping on the learned potentials PET-MAD-XS and PET-MAD-S (1.6), 2 runs (136 atoms): 1,373 to 2,390 s each on 16 vCPUs (AMD EPYC).", "r²SCAN+rVV10 relaxations of a coverage's candidates in our DFT code, with other functionals' single points (136 atoms): 3,307 s on 16 vCPUs (Intel Xeon).", "relaxations with a learned potential, and not DFT, 3 runs (136 atoms): 1 s each on one shared H100.", "r²SCAN+rVV10 relaxations of the surfaces that products leave behind, in our DFT code, with other functionals' single points (132 atoms): 935 s on 16 vCPUs (Intel Xeon)."]}